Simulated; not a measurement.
{"formula": "AgCrNpO6", "space_group": "P-31c", "property": "magnetic ground state among collinear orders", "method": {"name": "r²SCAN", "program": "dft", "known_error": "On compounds of Ce, Yb and the actinides in our tests, it told rightly whether a magnet has a net moment or is an antiferromagnet in 29 of 41, and gave moments to 30 of 43 that have no magnetic order."}, "notes": ["The moments are spins alone, and a site's is that within a sphere whose radius is about 0.4 of its atom's shortest bond.", "The values with spin–orbit coupling rest on a further run, with no atom moved and the spins started along c. All the others leave it out. A small change in an actinide's spin doesn't show that the coupling matters little.", "The polarisation is averaged over about 0.1 eV.", "A partly filled 5f shell has several states in r²SCAN, and a calculation can end in one that is up to 0.1 eV per atom above the lowest, with another gap and another ranking of the magnetic orders.", "The moments on neptunium are the spins alone, without the orbital moment, which opposes the spin and is usually as large or larger. The real moments on neptunium, and their order, may be quite different, or they may vanish.", "Without a U, r²SCAN can turn an insulating oxide or halide with moments into a metal.", "r²SCAN can give a metal moments that are too large, or that the real one lacks, and can choose the wrong order."], "caution": "Some of these results are doubtful; see the notes after them.", "values": {"magnetic_order": "ferrimagnetic", "kind_of_order_is_decided_in_this_method": true, "net_moment_μB_per_formula_unit": 2.0, "magnetisation_T": 0.21, "site_moments_μB": {"Ag": -0.3, "Cr": 1.47, "Np": 1.11, "O": -0.14}, "spin_polarisation_at_fermi_level_percent": 100, "whole_band_gap_of_the_insulating_spin_eV": 2.08, "with_spin_orbit": {"sizes_of_spin_moments_μB": {"Ag": 0.29, "Cr": 1.48, "Np": 1.0}, "net_spin_moment_μB_per_formula_unit": 1.95}, "without_it_on_the_same_k_points": {"sizes_of_spin_moments_μB": {"Ag": 0.3, "Cr": 1.47, "Np": 1.11}, "net_spin_moment_μB_per_formula_unit": 2.0}, "list_of_orders": [{"order": "parallel spins on Cr and Np with Ag opposed", "energy_meV_per_magnetic_atom": 0}, {"order": "spins opposed in none of the Cr–Np pairs at 3.04 Å and all at 4.69 Å", "energy_meV_per_magnetic_atom": 18.4}, {"order": "Cr opposed to Np (spins opposed in all of the Cr–Np pairs at 3.04 Å and all at 4.69 Å)", "energy_meV_per_magnetic_atom": 27}, {"order": "spins opposed in all of the Cr–Np pairs at 3.04 Å and none at 4.69 Å", "energy_meV_per_magnetic_atom": 40}]}, "structure": {"cell": {"a": 5.263, "c": 9.371}, "sites": [["Ag", "2b", 0, 0, 0], ["Cr", "2c", "1/3", "2/3", 0.25], ["Np", "2d", "2/3", "1/3", 0.25], ["O", "12i", 0.023, 0.3777, 0.1391]], "relaxed_in": "r²SCAN", "starting_structure": "a calculated one from the Alexandria database"}, "ground_state": {"method": "r²SCAN", "program": "dft", "energy_above_hull_meV_per_atom": 112}, "notes_on_the_results": {"notes": ["By their coarse meshes of k-points, the list's energies can be several meV off.", "This is the lowest state found from 20 collinear starts. The list's distances and energies, per Cr or Np atom, are from rougher runs with fewer k-points, on the structure relaxed from parallel spins. With the two compared states relaxed and with the full k-points, the best other state whose large spins aren't parallel lies 17.4 meV per Cr or Np atom higher. The list leaves out further states, from +51 up.", "It is a half-metal, with its gap in the minority spin. r²SCAN puts the filled 5f levels of neptunium too high and the empty ones too low, which can close a gap, and then makes its magnetic order and spin polarisation unreliable."]}}